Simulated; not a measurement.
{"material": "Ag(001) on SrMoO₃(110) (cubic perovskite structure)", "family": "metal films on metallic oxides", "design": {"metal": "Ag(001)", "substrate": "SrMoO3(110)"}, "interface": "Ag(001) on SrMoO₃(110) (cubic perovskite structure)", "metal_structure": "fcc", "model": "A clean film on a clean face, at 0 K. It is strained to a common cell with at least six of its atoms to a layer, and never to a smaller one or a multiple of that, even where the two lattices match, so it usually meets the face at many different sites. The work of adhesion is the work to part them, or twice the metal's surface energy if that is less. The contact angle follows from it by the Young–Dupré equation.", "method": "r²SCAN+rVV10 with PAW at 450 eV, in the DFT code. The learned potential PET-MAD searched for the face's reconstruction and the film's placing, and DFT relaxed the lowest that it found, with the ceramic's lower half held and the film's outer layers rigid. There is no dipole correction. Each material's crystal and surface energy, and an insulator's band edges, were calculated once beforehand, and aren't among this design's timed runs.", "check_against_measurements": {"summary": "No measurement of wetting was found for these crystals, so the values are unchecked. On insulating oxides and halides, the same method's changes were 0.73 J/m² off, against 0.84 for predicting none.", "properties": {}}, "warnings": ["This face is polar, so half of its outermost plane was moved to the slab's other side. A real one may be compensated otherwise."], "caution": "Some of these results are doubtful; see the notes after them.", "work_of_adhesion_J_per_m2": 1.07, "work_to_part_J_per_m2": 1.07, "work_to_part_before_sides_relax_J_per_m2": 1.27, "work_to_part_by_PET_MAD_J_per_m2": 0.64, "contact_angle_degrees": 100, "metal_surface_energy_J_per_m2": 1.29, "ceramic_surface_energy_mean_of_both_faces_J_per_m2": 1.74, "first_layer_above_highest_ceramic_atom_angstrom": 2.02, "first_layer_to_nearest_ceramic_atom": {"Ag–O": {"least_angstrom": 2.24, "mean_angstrom": 2.87}, "Ag–Mo": {"least_angstrom": 3.02, "mean_angstrom": 3.45}, "Ag–Sr": {"least_angstrom": 3.32, "mean_angstrom": 3.46}}, "in_the_top_angstrom_of_a_cell_of_the_bare_face": "1 O", "area_angstrom2": 66.6, "film_principal_strains": [0.0309, -0.0281], "angle_as_laid_between_film_shortest_in_plane_bond_and_face_shortest_repeat_degrees": 0.0, "k_mesh": [5, 2, 1], "crystals": ["SrMoO₃ is indexed in Pm-3m, with a = 3.961 Å, as DFT relaxed it. It started from the Materials Project's entry mp-18747, which PET-MAD relaxed first."], "structure_relaxed_by_PET_MAD": {"cell_angstrom": [[-5.602, 0.0, 0.0], [0.0, -11.883, 0.0], [0.0, 0.0, 26.884]], "elements": ["O", "O", "O", "Mo", "Mo", "Mo", "O", "O", "O", "Sr", "Sr", "Sr", "O", "O", "O", "O", "O", "O", "Mo", "Mo", "Mo", "O", "O", "O", "Sr", "Sr", "Sr", "O", "O", "O", "O", "O", "O", "Sr", "Sr", "Sr", "Mo", "Mo", "Mo", "O", "O", "O", "O", "O", "O", "Ag", "Ag", "Ag", "Ag", "Ag", "Ag", "Ag", "Ag", "Ag", "Ag", "Ag", "Ag", "Ag", "Ag", "Ag", "Ag", "Ag", "Ag", "Ag", "Ag", "Ag", "Ag", "Ag", "Ag", "Ag", "Ag", "Ag", "Ag", "Ag", "Ag", "Ag", "Ag"], "positions_angstrom": [[-3.975, -7.921, 5.5], [-3.975, -3.96, 5.5], [-3.975, -11.882, 5.5], [-5.446, -7.919, 6.559], [-5.446, -3.958, 6.559], [-5.446, -11.88, 6.559], [-0.023, -5.941, 6.553], [-0.023, -1.98, 6.553], [-0.023, -9.902, 6.553], [-2.717, -5.94, 6.534], [-2.717, -1.979, 6.534], [-2.717, -9.901, 6.534], [-4.439, -7.923, 8.249], [-4.439, -3.962, 8.249], [-4.439, -0.001, 8.249], [-1.554, -7.921, 7.737], [-1.554, -3.96, 7.737], [-1.554, -11.882, 7.737], [-2.801, -7.922, 9.346], [-2.801, -3.961, 9.346], [-2.801, 0.0, 9.346], [-2.801, -5.942, 9.346], [-2.801, -1.98, 9.346], [-2.801, -9.902, 9.346], [0.0, -5.942, 9.346], [0.0, -1.98, 9.346], [0.0, -9.902, 9.346], [-1.149, -7.92, 10.463], [-1.148, -3.97, 10.464], [-1.136, -0.003, 10.41], [-4.031, -7.916, 10.955], [-4.031, -3.956, 10.956], [-4.032, -11.877, 10.945], [-2.888, -5.936, 12.173], [-2.924, -1.972, 12.226], [-2.924, -9.9, 12.228], [-0.11, -7.92, 12.155], [-0.11, -3.951, 12.156], [-0.113, -11.876, 12.119], [-5.593, -5.938, 12.112], [-5.629, -1.97, 12.07], [-5.628, -9.905, 12.07], [-1.649, -7.902, 13.152], [-1.65, -3.967, 13.154], [-1.707, -11.878, 13.041], [-1.6, -8.896, 15.288], [-1.682, -5.929, 15.354], [-1.596, -2.958, 15.284], [-1.555, -11.866, 15.259], [-4.417, -8.794, 15.087], [-4.494, -5.93, 15.171], [-4.414, -3.064, 15.089], [-4.382, -11.874, 14.97], [-3.012, -10.4, 17.215], [-3.049, -7.436, 17.279], [-3.047, -4.421, 17.279], [-3.009, -1.458, 17.214], [-0.175, -10.393, 17.23], [-0.22, -7.424, 17.291], [-0.219, -4.434, 17.29], [-0.173, -1.464, 17.229], [-1.614, -8.9, 19.346], [-1.614, -5.93, 19.346], [-1.614, -2.959, 19.346], [-1.614, -11.871, 19.346], [-4.414, -8.9, 19.346], [-4.414, -5.93, 19.346], [-4.414, -2.959, 19.346], [-4.414, -11.871, 19.346], [-3.014, -10.386, 21.384], [-3.014, -7.415, 21.384], [-3.014, -4.444, 21.384], [-3.014, -1.474, 21.384], [-0.213, -10.386, 21.384], [-0.213, -7.415, 21.384], [-0.213, -4.444, 21.384], [-0.213, -1.474, 21.384]]}, "structure_relaxed_by_DFT": {"cell_angstrom": [[-5.602, 0.0, 0.0], [0.0, -11.883, 0.0], [0.0, 0.0, 26.884]], "elements": ["O", "O", "O", "Mo", "Mo", "Mo", "O", "O", "O", "Sr", "Sr", "Sr", "O", "O", "O", "O", "O", "O", "Mo", "Mo", "Mo", "O", "O", "O", "Sr", "Sr", "Sr", "O", "O", "O", "O", "O", "O", "Sr", "Sr", "Sr", "Mo", "Mo", "Mo", "O", "O", "O", "O", "O", "O", "Ag", "Ag", "Ag", "Ag", "Ag", "Ag", "Ag", "Ag", "Ag", "Ag", "Ag", "Ag", "Ag", "Ag", "Ag", "Ag", "Ag", "Ag", "Ag", "Ag", "Ag", "Ag", "Ag", "Ag", "Ag", "Ag", "Ag", "Ag", "Ag", "Ag", "Ag", "Ag"], "positions_angstrom": [[-3.975, -7.921, 5.5], [-3.975, -3.96, 5.5], [-3.975, -11.882, 5.5], [-5.446, -7.919, 6.559], [-5.446, -3.958, 6.559], [-5.446, -11.88, 6.559], [-0.023, -5.941, 6.553], [-0.023, -1.98, 6.553], [-0.023, -9.902, 6.553], [-2.717, -5.94, 6.534], [-2.717, -1.979, 6.534], [-2.717, -9.901, 6.534], [-4.439, -7.923, 8.249], [-4.439, -3.962, 8.249], [-4.439, -0.001, 8.249], [-1.554, -7.921, 7.737], [-1.554, -3.96, 7.737], [-1.554, -11.882, 7.737], [-2.801, -7.922, 9.346], [-2.801, -3.961, 9.346], [-2.801, 0.0, 9.346], [-2.801, -5.942, 9.346], [-2.801, -1.98, 9.346], [-2.801, -9.902, 9.346], [0.0, -5.942, 9.346], [0.0, -1.98, 9.346], [0.0, -9.902, 9.346], [-1.163, -7.914, 10.445], [-1.164, -3.969, 10.447], [-1.148, -0.0, 10.387], [-4.039, -7.916, 10.948], [-4.039, -3.968, 10.948], [-4.035, -11.884, 10.936], [-2.842, -5.942, 12.141], [-2.882, -1.986, 12.175], [-2.883, -9.899, 12.176], [-0.043, -7.922, 12.153], [-0.043, -3.961, 12.154], [-0.048, -11.883, 12.116], [-5.512, -5.942, 12.128], [-5.551, -1.968, 12.052], [-5.552, -9.915, 12.051], [-1.64, -7.917, 13.051], [-1.638, -3.967, 13.055], [-1.692, -11.883, 12.931], [-1.626, -8.896, 15.184], [-1.641, -5.929, 15.237], [-1.626, -2.962, 15.185], [-1.595, -11.87, 15.173], [-4.444, -8.787, 14.949], [-4.452, -5.929, 15.085], [-4.444, -3.071, 14.952], [-4.413, -11.875, 14.871], [-3.047, -10.388, 17.079], [-3.05, -7.427, 17.142], [-3.05, -4.431, 17.144], [-3.046, -1.47, 17.08], [-0.203, -10.385, 17.102], [-0.22, -7.424, 17.155], [-0.22, -4.434, 17.156], [-0.203, -1.474, 17.103], [-1.63, -8.9, 19.168], [-1.63, -5.929, 19.168], [-1.63, -2.958, 19.168], [-1.63, -11.87, 19.168], [-4.431, -8.9, 19.168], [-4.431, -5.929, 19.168], [-4.431, -2.958, 19.168], [-4.431, -11.87, 19.168], [-3.03, -10.385, 21.206], [-3.03, -7.414, 21.206], [-3.03, -4.444, 21.206], [-3.03, -1.473, 21.206], [-0.23, -10.385, 21.206], [-0.23, -7.414, 21.206], [-0.23, -4.444, 21.206], [-0.23, -1.473, 21.206]]}, "notes_on_the_results": {"known_limit": "There is no Hubbard U, and no spin unless the metal is a magnet, so the oxide's metal ions at the cut face may be poorly described. "}, "run_times": ["search of a film's placings with PET-MAD (77 atoms): 54 s on 16 vCPUs (AMD EPYC).", "r²SCAN+rVV10 relaxation of a slab, 5 runs (32 to 77 atoms): 26 to 164 s each on 16 vCPUs (AMD EPYC, Intel Xeon)."]}